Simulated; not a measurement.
{"material": "Pm-3m RuAl(110) on P4/nmm ZrSiS(001)", "family": "joints between two conductors", "design": {"substrate": "ZrSiS", "film": "RuAl", "fit": 1}, "method": "One abrupt interface between two stoichiometric slabs in vacuum, at 0 K, with the film strained to the substrate. Indices are on the axes of each space group's standard setting. Each crystal was relaxed beforehand in r²SCAN+rVV10 in VASP. The learned potential PET-MAD ranked its faces and endings, and with D3 chose the arrangement, and but for magnetic metals and some other magnets set the film's thinning and inner displacements and each slab's far face, which DFT holds as they are. r²SCAN+rVV10 in our DFT code (PAW, 480 eV, dipole correction) relaxed up to 6 Å on each side of the interface, and the same atoms of each slab alone, for up to three pairs of endings. The values are those of the pair with the highest work of separation less the cost of its two cuts, which is the potential's less what the bare slabs gain in DFT.", "check_against_measurements": {"summary": "The works were compared with published values for 30 pairs. The 6 pairs of solid elements, whose values rest on estimated surface energies, were 0.27 J/m² off (root mean square), but the 24 of a metal on a carbide, nitride or boride, mostly measured as liquid drops and then raised by 28% (the median by which the solid metals' calculated surface energies exceed their liquids' measured surface tensions), were 1.3 J/m² too high on average, and their differences hardly beat predicting none (1.15 against 1.26 J/m²). The work functions of 41 faces, nearly all of elements, were 0.31 eV off, and 0.11 eV too low on average. Works between other compounds, and the distance, are unchecked. About a fifth of the library was added after this comparison: most of its magnets, ordered alloys and semimetals, every crystal of over 24 atoms, and those with Pr, Nd or a noble gas.", "properties": {"work of separation": {"bar": "missed, with an error in a change of 1.18 J/m², against a bar of 0.45 and 1.44 for predicting no change", "least_change_taken_as_resolved": "1.45 J/m²"}, "contact potential": {"bar": "missed, with an error in a change of 0.41 eV, against a bar of 0.30 and 0.82 for predicting no change", "least_change_taken_as_resolved": "0.45 eV"}}}, "warnings": ["Nothing tests how far the two crystals would react in time, or whether this interface could be grown. Other faces, endings or oxygen contents can give very different values."], "caution": "Some of these results are doubtful; see the notes after them.", "substrate": {"formula": "ZrSiS", "space_group": "P4/nmm", "lattice_lengths_A": [3.544, 3.544, 8.116], "face": "(001)", "cells_in_the_ending": 1, "outer_planes_before_relaxing": "S, Zr at 0.9 Å", "on_the_relaxed_bare_face": "each element's outermost atom lies at a depth of 0.0 Å for S, 1.0 Å for Zr and 3.1 Å for Si", "bare_work_function_eV": 4.81}, "film": {"formula": "RuAl", "space_group": "Pm-3m", "lattice_lengths_A": [2.979, 2.979, 2.979], "face": "(110)", "cells_in_the_ending": 1, "outer_planes_before_relaxing": "RuAl, RuAl at 2.1 Å", "on_the_relaxed_bare_face": "each element's outermost atom lies at a depth of 0.0 Å for Ru and 0.0 Å for Al", "note": "The lattice lengths are the unstrained crystal's, and the bare levels the strained film's.", "bare_work_function_eV": 4.83}, "fit": "6 cells of RuAl(110) on 6 of ZrSiS(001), with [1-12] along [100], in 75.4 Å² and 144 atoms; the film is strained by +3.0% and −2.9% in the plane and +0.2% along its normal", "values": {"work_of_separation_J_per_m2": 1.83, "shortest_distance_across_A": 2.24, "contact_potential_eV": 0.03}, "standard_errors": {}, "definitions": {"work_of_separation_J_per_m2": "The energy to part the interface into two relaxed slabs, with the film still strained.", "shortest_distance_across_A": "The shortest distance between an atom of the substrate and one of the film.", "contact_potential_eV": "The film's work function less the substrate's, on the bare faces that join."}, "search": ["the learned potential PET-MAD, with D3's dispersion, relaxed 32 placings, and has a work of separation of 2.01 J/m² for this one", "ZrSiS ends, before relaxing and in one cell of its face, in S, Zr at 0.9 Å", "RuAl ends, before relaxing and in one cell of its face, in RuAl, RuAl at 2.1 Å"], "other_endings": [], "bonding": "shortest distance across 2.24 Å (Ru–S, the film's atom first); contacts within 1.17 times their covalent radii and 0.7 Å of both atoms' shortest: Ru–S 11.9 per nm² at 2.24–2.71 Å, Al–S 8.0 per nm² at 2.44–2.64 Å, Ru–Zr 2.7 per nm² at 2.95 Å, Al–Zr 1.3 per nm² at 3.32 Å", "structure": {"cell_A": [[7.088, 0.0, 0.0], [0.0, 10.631, 0.0], [0.0, 0.0, 40.32]], "symbols": "S Zr Si Si Zr S S Zr Si Si Zr S S Zr Si Si Zr S S Zr Si Si Zr S S Zr Si Si Zr S S Zr Si Si Zr S S Zr Si Si Zr S S Zr Si Si Zr S S Zr Si Si Zr S S Zr Si Si Zr S S Zr Si Si Zr S S Zr Si Si Zr S Ru Al Ru Al Ru Al Ru Al Ru Al Ru Al Ru Al Ru Al Ru Al Ru Al Ru Al Ru Al Ru Al Ru Al Ru Al Ru Al Ru Al Ru Al Ru Al Ru Al Ru Al Ru Al Ru Al Ru Al Ru Al Ru Al Ru Al Ru Al Ru Al Ru Al Ru Al Ru Al Ru Al Ru Al Ru Al Ru Al", "substrate_atoms": 72, "positions_from_the_learned_potential_A": [[1.77, 0.0, 6.77], [0.0, 1.77, 7.73], [7.09, 0.0, 9.89], [1.77, 1.77, 9.89], [1.77, 0.0, 12.05], [0.0, 1.77, 12.93], [1.77, 0.0, 14.92], [0.0, 1.77, 15.8], [7.07, 0.01, 17.95], [1.77, 1.78, 17.97], [1.73, 10.62, 20.1], [7.06, 1.84, 21.0], [1.77, 3.55, 6.77], [0.0, 5.32, 7.73], [7.09, 3.54, 9.89], [1.77, 5.32, 9.89], [1.77, 3.54, 12.05], [0.0, 5.32, 12.93], [1.77, 3.54, 14.92], [0.0, 5.32, 15.8], [7.09, 3.54, 17.98], [1.78, 5.31, 17.97], [1.79, 3.58, 20.15], [0.03, 5.24, 21.01], [1.77, 7.09, 6.77], [0.0, 8.86, 7.73], [7.09, 7.09, 9.89], [1.77, 8.86, 9.89], [1.77, 7.09, 12.05], [0.0, 8.86, 12.93], [1.77, 7.09, 14.92], [0.0, 8.86, 15.8], [0.02, 7.07, 17.95], [1.78, 8.85, 17.95], [1.79, 7.06, 20.13], [0.0, 8.86, 20.81], [5.32, 0.0, 6.77], [3.55, 1.77, 7.73], [3.54, 0.0, 9.89], [5.32, 1.77, 9.89], [5.32, 0.0, 12.05], [3.54, 1.77, 12.93], [5.32, 0.0, 14.92], [3.54, 1.77, 15.8], [3.53, 10.63, 17.97], [5.3, 1.77, 17.97], [5.3, 0.02, 20.14], [3.38, 1.69, 21.14], [5.32, 3.55, 6.77], [3.55, 5.32, 7.73], [3.54, 3.54, 9.89], [5.32, 5.32, 9.89], [5.32, 3.54, 12.05], [3.54, 5.32, 12.93], [5.32, 3.54, 14.92], [3.54, 5.32, 15.8], [3.54, 3.54, 17.97], [5.32, 5.31, 17.97], [5.29, 3.51, 20.15], [3.71, 5.4, 21.15], [5.32, 7.09, 6.77], [3.55, 8.86, 7.73], [3.54, 7.09, 9.89], [5.32, 8.86, 9.89], [5.32, 7.09, 12.05], [3.54, 8.86, 12.93], [5.32, 7.09, 14.92], [3.54, 8.86, 15.8], [3.55, 7.09, 17.98], [5.31, 8.86, 17.96], [5.36, 7.1, 20.11], [3.54, 8.86, 21.17], [5.88, 5.31, 33.55], [5.88, 7.97, 33.53], [4.7, 7.08, 31.45], [7.06, 6.19, 31.47], [5.88, 5.31, 29.37], [5.88, 7.97, 29.36], [4.69, 7.08, 27.26], [7.05, 6.18, 27.29], [5.86, 5.31, 25.13], [5.85, 7.96, 25.16], [4.57, 7.09, 22.94], [6.98, 6.31, 23.19], [5.88, 10.63, 33.55], [5.88, 2.65, 33.53], [4.7, 1.76, 31.45], [7.06, 0.88, 31.47], [5.88, 10.62, 29.37], [5.88, 2.65, 29.36], [4.7, 1.77, 27.27], [7.08, 0.9, 27.29], [5.91, 0.01, 25.23], [5.91, 2.66, 25.14], [4.75, 1.74, 22.98], [0.06, 0.78, 23.19], [1.16, 7.08, 33.55], [1.16, 9.74, 33.53], [7.06, 8.85, 31.45], [2.34, 7.97, 31.47], [1.16, 7.08, 29.37], [1.16, 9.74, 29.36], [7.06, 8.85, 27.27], [2.34, 7.97, 27.29], [1.13, 7.07, 25.22], [1.18, 9.75, 25.16], [7.06, 8.86, 23.05], [2.26, 7.96, 23.26], [1.16, 1.77, 33.55], [1.16, 4.42, 33.53], [7.06, 3.54, 31.45], [2.34, 2.65, 31.47], [1.16, 1.77, 29.37], [1.16, 4.42, 29.36], [7.06, 3.54, 27.25], [2.33, 2.65, 27.28], [1.17, 1.77, 25.14], [1.13, 4.41, 25.14], [7.07, 3.53, 22.78], [2.36, 2.7, 23.22], [3.52, 8.85, 33.55], [3.52, 0.88, 33.53], [2.34, 10.62, 31.45], [4.7, 9.74, 31.47], [3.52, 8.85, 29.37], [3.52, 0.88, 29.36], [2.34, 0.0, 27.26], [4.7, 9.74, 27.29], [3.52, 8.85, 25.19], [3.55, 0.89, 25.15], [2.46, 10.61, 22.95], [4.78, 9.75, 23.26], [3.52, 3.54, 33.55], [3.52, 6.2, 33.53], [2.34, 5.31, 31.45], [4.7, 4.42, 31.47], [3.52, 3.54, 29.37], [3.52, 6.2, 29.36], [2.33, 5.3, 27.27], [4.7, 4.43, 27.28], [3.52, 3.54, 25.21], [3.49, 6.19, 25.14], [2.28, 5.33, 22.96], [4.68, 4.37, 23.21]], "relaxed_positions_A": [[1.77, 0.0, 6.77], [0.0, 1.77, 7.73], [7.09, 0.0, 9.89], [1.77, 1.77, 9.89], [1.77, 0.0, 12.05], [0.0, 1.77, 12.93], [1.77, 0.0, 14.92], [0.0, 1.77, 15.8], [7.07, 0.01, 17.97], [1.77, 1.77, 17.99], [1.72, 10.64, 20.14], [7.06, 1.85, 21.06], [1.77, 3.55, 6.77], [0.0, 5.32, 7.73], [7.09, 3.54, 9.89], [1.77, 5.32, 9.89], [1.77, 3.54, 12.05], [0.0, 5.32, 12.93], [1.77, 3.54, 14.92], [0.0, 5.32, 15.8], [7.09, 3.54, 17.99], [1.79, 5.31, 18.01], [1.78, 3.56, 20.18], [0.03, 5.23, 21.08], [1.77, 7.09, 6.77], [0.0, 8.86, 7.73], [7.09, 7.09, 9.89], [1.77, 8.86, 9.89], [1.77, 7.09, 12.05], [0.0, 8.86, 12.93], [1.77, 7.09, 14.92], [0.0, 8.86, 15.8], [0.02, 7.07, 17.97], [1.78, 8.86, 17.99], [1.78, 7.06, 20.18], [-0.0, 8.86, 20.86], [5.32, 0.0, 6.77], [3.55, 1.77, 7.73], [3.54, 0.0, 9.89], [5.32, 1.77, 9.89], [5.32, 0.0, 12.05], [3.54, 1.77, 12.93], [5.32, 0.0, 14.92], [3.54, 1.77, 15.8], [3.54, 10.63, 18.0], [5.29, 1.78, 18.01], [5.31, 0.02, 20.19], [3.36, 1.71, 21.2], [5.32, 3.55, 6.77], [3.55, 5.32, 7.73], [3.54, 3.54, 9.89], [5.32, 5.32, 9.89], [5.32, 3.54, 12.05], [3.54, 5.32, 12.93], [5.32, 3.54, 14.92], [3.54, 5.32, 15.8], [3.54, 3.54, 17.99], [5.32, 5.31, 18.0], [5.3, 3.52, 20.18], [3.72, 5.38, 21.21], [5.32, 7.09, 6.77], [3.55, 8.86, 7.73], [3.54, 7.09, 9.89], [5.32, 8.86, 9.89], [5.32, 7.09, 12.05], [3.54, 8.86, 12.93], [5.32, 7.09, 14.92], [3.54, 8.86, 15.8], [3.55, 7.09, 18.0], [5.31, 8.86, 17.99], [5.37, 7.08, 20.14], [3.54, 8.86, 21.22], [5.89, 5.31, 33.63], [5.89, 7.97, 33.61], [4.7, 7.08, 31.53], [7.07, 6.2, 31.55], [5.88, 5.31, 29.45], [5.88, 7.97, 29.44], [4.7, 7.07, 27.32], [7.05, 6.18, 27.36], [5.86, 5.31, 25.2], [5.85, 7.95, 25.21], [4.58, 7.11, 22.98], [6.97, 6.31, 23.26], [5.89, 10.63, 33.63], [5.89, 2.66, 33.61], [4.7, 1.77, 31.53], [7.07, 0.88, 31.55], [5.88, 10.63, 29.45], [5.88, 2.65, 29.44], [4.71, 1.78, 27.32], [7.08, 0.89, 27.36], [5.92, 0.01, 25.3], [5.91, 2.65, 25.18], [4.77, 1.72, 23.01], [0.07, 0.78, 23.26], [1.16, 7.08, 33.63], [1.16, 9.74, 33.61], [7.07, 8.86, 31.53], [2.34, 7.97, 31.55], [1.16, 7.08, 29.45], [1.16, 9.74, 29.44], [7.07, 8.85, 27.33], [2.34, 7.97, 27.36], [1.13, 7.07, 25.29], [1.19, 9.76, 25.21], [7.06, 8.86, 23.1], [2.26, 7.96, 23.34], [1.16, 1.77, 33.63], [1.16, 4.43, 33.61], [7.07, 3.54, 31.53], [2.34, 2.65, 31.55], [1.16, 1.77, 29.45], [1.16, 4.43, 29.44], [7.07, 3.54, 27.3], [2.34, 2.65, 27.35], [1.18, 1.77, 25.2], [1.14, 4.43, 25.18], [7.07, 3.53, 22.82], [2.36, 2.72, 23.27], [3.53, 8.86, 33.63], [3.52, 0.88, 33.61], [2.34, 10.63, 31.53], [4.7, 9.74, 31.55], [3.52, 8.86, 29.45], [3.52, 0.88, 29.44], [2.35, 0.01, 27.32], [4.7, 9.74, 27.36], [3.52, 8.85, 25.27], [3.55, 0.89, 25.19], [2.46, 10.6, 22.99], [4.78, 9.75, 23.34], [3.53, 3.54, 33.63], [3.52, 6.2, 33.61], [2.34, 5.31, 31.53], [4.7, 4.42, 31.55], [3.52, 3.54, 29.45], [3.52, 6.2, 29.44], [2.34, 5.3, 27.32], [4.71, 4.43, 27.35], [3.52, 3.54, 25.26], [3.49, 6.19, 25.18], [2.27, 5.36, 22.99], [4.7, 4.36, 23.27]], "largest_force_eV_per_A": 0.023}, "notes_on_the_results": {"warnings": ["ZrSiS has few states at its Fermi level, which its faces, strain or doping can therefore move, and it's calculated without spin–orbit coupling."]}, "run_times": ["structure search with the learned potential PET-MAD and D3 (144 atoms): 172 s on 16 vCPUs (AMD EPYC).", "r²SCAN+rVV10 relaxation of a slab in our DFT code, 3 runs (72 to 144 atoms): 26 to 191 s each on 16 vCPUs (AMD EPYC, Intel Xeon).", "r²SCAN+rVV10 single point of a slab in our DFT code (144 atoms): 494 s on 60 vCPUs (Intel Xeon).", "r²SCAN+rVV10 single point of a slab in our DFT code, 2 runs (72 atoms): 147 to 166 s each on 16 vCPUs (Intel Xeon)."]}